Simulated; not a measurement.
{"formula": "Ti2Pd2AlSb", "space_group": "I-42d", "property": "electric field gradients and quadrupole couplings", "method": {"name": "r²SCAN", "program": "dft", "known_error": "In our tests on 74 crystals, 83 quadrupole couplings of various elements lay typically 10% from the measured ones, and within 25% four times in five, though small ones can be far off."}, "notes": ["The gradients are for atoms at rest. Vzz is the tensor's principal value of largest size. A coupling is the size of eQVzz/h, for the isotope's tabulated quadrupole moment Q (Stone, IAEA, INDC(NDS)-0833, 2021).", "Spin–orbit coupling is left out, which can move the gradients at and beside Sb. In our tests it moved some heavy elements' by next to nothing, and Bi's in Bi₂Se₃ by over half.", "The remaining notes are on the crystal's structure and ground state.", "In an intermetallic compound, boride, carbide or silicide of a transition metal, the gap in r²SCAN can be too wide as well as too narrow."], "caution": "Some of these results are doubtful; see the notes after them.", "structure": {"cell": {"a": 6.075, "c": 12.145}, "sites": [["Ti", "8c", 0, 0, 0.2448], ["Pd", "8d", 0.2383, 0.25, 0.125], ["Al", "4a", 0, 0, 0], ["Sb", "4b", 0, 0, 0.5]], "relaxed_in": "r²SCAN", "starting_structure": "a calculated one from the Open Quantum Materials Database"}, "values": {"sites": {"Ti": {"Vzz_1e21_V_per_m2": -2.11, "asymmetry": 0.94, "isotope": "49Ti", "quadrupole_coupling_size_MHz": 12.6, "highest_NQR_line_MHz": 2.44}, "Pd": {"Vzz_1e21_V_per_m2": null}, "Al": {"Vzz_1e21_V_per_m2": -0.24, "asymmetry": 0.0, "isotope": "27Al", "quadrupole_coupling_size_MHz": 0.841, "highest_NQR_line_MHz": 0.252}, "Sb": {"Vzz_1e21_V_per_m2": 1.17, "asymmetry": 0.0, "Vzz_axis": "along c", "isotope": "121Sb", "quadrupole_coupling_size_MHz": 15.4, "highest_NQR_line_MHz": 4.61}}}, "ground_state": {"method": "r²SCAN", "program": "dft", "energy_above_hull_meV_per_atom": 59, "magnetic_order": "none"}, "notes_on_the_results": {"notes": ["In 10²¹ V/m², Vzz comes out as −6.33 (asymmetry 0.99) at Pd. That isn't given as a value, since it's what is left of large parts that cancel, on which our codes have disagreed.", "By Löwdin's projections, Sb's p orbital along the axis of Vzz holds 1.28 electrons, and the two across it 1.27 each on average. These counts move charge from anions to cations, so they compare only between sites with like neighbours, and to about 0.03 electron. In our tests an imbalance of under 0.2 electron followed the gradient poorly.", "Where the asymmetry is near 1, Vzz's sign and axis say little."]}, "run_times": {"this_property": ["r²SCAN single point with electric field gradients (12 atoms, 200 k-points): 18 s on 4 vCPUs (AMD EPYC).", "r²SCAN single point (12 atoms, 200 k-points): 25 s on 4 vCPUs (AMD EPYC).", "Together these used 2.9 vCPU-minutes."]}}